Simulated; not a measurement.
{"formula": "Cu9S5", "space_group": "R-3m", "property": "relaxed structure and formation energy", "method": {"name": "r²SCAN", "program": "dft", "known_error": "On compounds other than oxides and halides in our tests, it missed measured formation enthalpies by 0.06 eV per atom and volumes by 1.6% on average. Its competing phases and elements may have used one too. Put on one zero, their energies agreed within 0.13 meV per atom in nine of ten, but about one magnetic run in fifty ended in another state."}, "notes": ["A learned potential took the relaxation's first steps, and DFT finished it. No distortion of lower symmetry was looked for, except any that an order of spins or orbitals brings, so the crystal may be unstable against one.", "The hull is built from a list of measured and predicted phases of these elements, in the same method. Most of those were relaxed by a learned potential and then loosely by DFT, which in a few left the potential's cell as it was.", "In our tests the cohesive energies of 22 transition metals missed by 0.4 eV per atom on average, and a compound carries its elements' errors in proportion.", "The states at the Fermi level are averaged over about 0.1 eV.", "A label such as Cu1 counts that element's sites, in the structure's order.", "The formation energy is relative to fcc Cu and orthorhombic S₈."], "caution": "Some of these results are doubtful; see the notes after them.", "values": {"formation_energy_eV_per_atom": -0.168, "energy_above_hull_meV_per_atom": 70, "cohesive_energy_eV_per_atom": 3.73, "band_gap_eV": 0.0, "states_at_fermi_level_per_eV_per_atom": 0.33, "unenhanced_sommerfeld_coefficient_mJ_per_K2_per_mol_of_atoms": 0.78, "density_g_per_cm3": 5.9, "volume_Å3_per_atom": 14.71, "magnetic_order": "none", "dimensions_of_bonding": 3, "is_polar": false, "nearest_neighbours_Å": {"Cu–S": 2.24, "Cu–Cu": 2.63}, "neighbours": {"Cu1": "6 Cu at 2.63 Å and 6 S at 2.78 Å [CuS₆ octahedron]", "Cu2 and Cu5": "4 S at 2.31 to 2.45 Å and 6 Cu at 2.72 to 2.85 Å [CuS₄ tetrahedron]", "Cu3": "4 S (1 at 2.25 and 3 at 2.39 Å) and 3 Cu at 2.76 Å [CuS₄ tetrahedron]", "Cu4": "3 S at 2.24 Å and 3 Cu at 2.63 Å [CuS₃ trigonal plane]", "S1": "8 Cu (6 at 2.40 and 2 at 2.45 Å)", "S2": "7 Cu (1 at 2.31, 3 at 2.35 and 3 at 2.39 Å)", "S3": "7 Cu (3 at 2.24, 1 at 2.25 and 3 at 2.78 Å)"}, "lowest_mixture_of_other_formulas": [{"formula": "Cu3S2", "space_group": "P-42_1m", "share_of_atoms": 0.893, "formation_energy_eV_per_atom": -0.267, "structure_is_by_analogy": true}, {"formula": "Cu", "share_of_atoms": 0.107}], "energy_above_that_mixture_meV_per_atom": 70}, "measured": ["Measured on Cu9S5 (digenite, Fm-3m): density 5.6 g/cm³.", "Measured on Cu9S5 (digenite): density 5.546 g/cm³ (measured density).", "Measured: volume 15.33 Å³/atom (diffraction)."], "structure": {"cell": {"a": 3.853, "c": 48.072}, "sites": [["Cu", "3a", 0, 0, 0], ["Cu", "6c", 0, 0, 0.1481], ["Cu", "6c", 0, 0, 0.2517], ["Cu", "6c", 0, 0, 0.3625], ["Cu", "6c", 0, 0, 0.449], ["S", "3b", 0, 0, 0.5], ["S", "6c", 0, 0, 0.1], ["S", "6c", 0, 0, 0.2986]], "relaxed_in": "r²SCAN", "before_relaxation": {"source": "a calculated one from the Materials Project", "space_group": "R-3m", "cell": {"a": 3.874, "c": 48.217}, "sites": [["Cu", "3a", 0, 0, 0], ["Cu", "6c", 0, 0, 0.1483], ["Cu", "6c", 0, 0, 0.2519], ["Cu", "6c", 0, 0, 0.3629], ["Cu", "6c", 0, 0, 0.448], ["S", "3b", 0, 0, 0.5], ["S", "6c", 0, 0, 0.0999], ["S", "6c", 0, 0, 0.2988]]}}, "notes_on_the_results": {"notes": ["Learned potentials relaxed some other structures of this formula and put them higher, and DFT didn't calculate them, so one may still be lower.", "No lower state came from starting with parallel spins."]}, "run_times": {"relaxation_and_ground_state": ["r²SCAN single point, 5 runs (14 atoms): from 7 s (196 k-points, light settings) to 16 s (196 k-points, spin-polarised, light settings) on 4 vCPUs (AMD EPYC), summing to 60 s.", "r²SCAN relaxation (14 atoms, 200 k-points, 5 steps): 9 s on 16 vCPUs (AMD EPYC).", "r²SCAN single point with band energies (14 atoms, 200 k-points, bands at 148 k-points): 12 s on 16 vCPUs (AMD EPYC).", "Together these used 9.6 vCPU-minutes."]}}